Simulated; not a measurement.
{"formula": "NbRhGe", "space_group": "F-43m", "property": "point defect", "of": {"defect": "interstitial H"}, "method": {"name": "HSE06 supercell at one k-point, with the atoms held where r²SCAN left them after a search in PBEsol, and corrected for its size", "program": "VASP 6.6.1, with our DFT code for the band gap and the permittivities, and pydefect 0.10.1 for the correction", "known_error": "Hydrogen's levels were 0.09 eV from measured ones on average in eight semiconductors."}, "notes": ["Charges from +1 to −1 were calculated, in a supercell of 48 atoms whose images lie 10.3 Å apart. There, at one mean-value k-point, away from Γ, VASP relaxed twelve defect structures with PBEsol, and then, with r²SCAN, the best at each charge that the defect held. A relaxation stops, often at its first step in the second functional, once it is predicted to gain under 4 meV more in the first or 8 meV in the second, and that gain is counted. One that runs out of steps may have up to 50 meV left. The size correction (after Kumagai and Oba) uses a static permittivity of 29.", "Only its likeliest places were calculated, so a lower one may have been missed. Only the nearest neighbours are listed, so longer bonds may be left out.", "The remaining notes are on the crystal's structure and ground state.", "In an intermetallic compound, boride, carbide or silicide of a transition metal, the gap in r²SCAN can be too wide as well as too narrow."], "caution": "Some of these results are doubtful; see the notes after them.", "structure": {"cell": {"a": 5.94}, "sites": [["Nb", "4a", 0, 0, 0], ["Rh", "4c", 0.25, 0.25, 0.25], ["Ge", "4b", 0.5, 0.5, 0.5]], "relaxed_in": "r²SCAN", "starting_structure": "a guess, made by putting other elements into a known structure and scaling its cell"}, "values": {"host_band_gap_eV": 1.34, "stable_charges": [1, -1], "further_charges_may_be_stable": true, "transition_levels": [{"charges": "+1/-1", "above_valence_band_eV": 1.33, "below_conduction_band_eV": 0.01}]}, "ground_state": {"method": "r²SCAN", "program": "our DFT code", "energy_above_hull_meV_per_atom": 7, "magnetic_order": "none"}, "notes_on_the_results": {"notes": ["VASP then ran HSE06 on four of the defect's structures and on the perfect cell, with the atoms held. Those are the states that were stable in r²SCAN or might become so, and the hybrid hasn't tested any other charge. The valence-band top is the perfect cell's highest level, moved by r²SCAN's step from its k-point to the true top, and the gap of 1.3 eV is HSE06's by our DFT code.", "As the Fermi level rises through the gap, the defect's charge goes from +1 to −1. (+1/−1) lies 1.33 eV above the valence-band top and 0.01 eV below the conduction-band bottom. It takes more than one electron at once, but there the charge 0 lies 0.00 eV higher by a hydrogen-like estimate, so near that a negative U isn't shown.", "Counting from the valence-band top, the study from r²SCAN's energies, in the same gap, has (+1/0) shallow, under 0.01 eV from the conduction-band bottom by a hydrogen-like model.", "At a charge of +1, it has 1 Rh at 1.66 Å. At a charge of −1, it has 1 Nb at 1.86 Å.", "A charge of 0 came out stable in r²SCAN, and here its energy is only an estimate, so the level that skips it may be false.", "The level (+1/−1) lies so near the conduction-band bottom that the charge −1 may not be stable.", "The remaining notes are on the crystal's structure and ground state.", "The crystal lies 7 meV per atom above another structure of this formula, one from the Materials Project in space group Pnma."]}, "run_times": {"this_property": ["Our DFT code, r²SCAN single point (3 atoms, 6×6×6 k-mesh): 5 s on 4 vCPUs (Intel Xeon).", "Our DFT code, HSE06 single point with band energies (3 atoms, 7×7×7 k-mesh, bands at 3 k-points): 23 s on 16 vCPUs (Intel Xeon).", "Our DFT code, r²SCAN single point with band energies (3 atoms, 7×7×7 k-mesh, bands at 4 k-points): 6 s on 4 vCPUs (Intel Xeon).", "Our DFT code, r²SCAN DFPT Γ-point phonons, permittivity and Born charges with their ground state (3 atoms, 432 k-points, 1,024-point k-mesh for the density and further k-points of its own for the field's response): 32 s on 4 vCPUs (Intel Xeon).", "pydefect, finite-size charge corrections, 14 runs: 2 to 3 s each on 4 vCPUs (AMD EPYC), summing to 30 s.", "Its runs, timed or not, include those on the perfect crystal, and the semilocal search for the defect's structures."]}}